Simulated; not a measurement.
{"formula": "Mn3PtS8", "space_group": "R-3m", "property": "Bader charges", "method": {"name": "r²SCAN+rVV10, with Bader's analysis of the density", "program": "our DFT code", "known_error": "In our tests on over 100 crystals, our DFT code's and VASP's mean charges of an element differed by 0.01 e in the median, and by about 0.3 e at most, in perchlorates, where our DFT code's match a calculation with all the electrons."}, "notes": ["Sites are numbered by element in the order of the structure's list, and are given only where an element's atoms differ by 0.05 e or more.", "A Bader charge is not an oxidation state: in a salt it's usually smaller, and in an alloy it also counts how the atoms share the space.", "Our own script averages the atoms' charges, and gives any maximum of the density on a bond between two like atoms of a non-metal or metalloid to those atoms.", "The values leave out spin–orbit coupling.", "The remaining notes are on the crystal's structure and ground state.", "A non-collinear magnetic order, of which none was calculated, may be lower.", "Without a U, the gap in r²SCAN+rVV10 of a compound with moments on an open d shell can be several times too narrow.", "r²SCAN+rVV10 can choose the wrong magnetic order, or give one to a crystal that really has none."], "caution": "The crystal's structure or ground state is in some doubt; see the notes after the results.", "structure": {"cell": {"a": 6.764, "c": 17.201}, "sites": [["Mn", "9d", 0.5, 0, 0.5], ["Pt", "3b", 0, 0, 0.5], ["S", "6c", 0, 0, 0.2426], ["S", "18h", 0.1641, 0.8359, 0.0902]], "relaxed_in": "r²SCAN+rVV10", "starting_structure": "a calculated one from the Alexandria database"}, "values": {"mean_charges_e": {"Mn": 1.34, "Pt": 0.54, "S": -0.57}, "charges_of_unlike_sites_e": {"S1": -0.68, "S2": -0.54}, "mean_basin_volumes_Å3": {"Mn": 8.9, "Pt": 15.3, "S": 23.1}}, "ground_state": {"method": "r²SCAN+rVV10", "program": "our DFT code", "energy_above_hull_meV_per_atom": 23, "magnetic_order": "antiferromagnetic"}, "notes_on_the_results": {"notes": ["The remaining notes are on the crystal's structure and ground state.", "The crystal's relaxation began in space group C2/m with 12 atoms in the primitive cell, and ended within 0.03 Å of the higher symmetry of space group R-3m.", "In its magnetic order, a distortion strains the crystal by up to 0.2% and shifts atoms by up to 0.01 Å, which is averaged out in the structure that is given."]}, "run_times": {"this_property": ["Our DFT code, r²SCAN+rVV10 single point with Bader charges (24 atoms, 108 k-points, spin-polarised): 3.2 min on 16 vCPUs (AMD EPYC)."]}}